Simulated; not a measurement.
{"formula": "CaFe3Ti4O12", "space_group": "Im-3", "property": "vacancy", "of": {"defect": "Fe vacancy", "charge": 0}, "method": {"name": "r²SCAN+U (U = 2.5 eV on Fe and 1.4 eV on Ti) supercell, relaxed in a fixed cell", "program": "dft", "known_error": ""}, "notes": ["It is in a ferromagnetic supercell of 80 atoms that repeats every 10.6 Å.", "With a U, the energy of elemental Fe has a shift that is fitted to measured formation enthalpies.", "In the compound the chemical potential of Fe is at most its element's, and wherever it is lower, the vacancy costs less by as much.", "Only the neutral defect was calculated, though in a crystal with a gap a charged one may cost less.", "The remaining notes are on the crystal's structure and ground state.", "The measured crystal that matches it was made under high pressure, and may be only metastable at normal pressure.", "In our tests on oxides, the gap in r²SCAN with a U missed measured ones by 0.5 eV on average, and was about as often too wide as too narrow.", "r²SCAN+U can choose the wrong magnetic order, or give one to a crystal that really has none."], "caution": "Some of these results are doubtful; see the notes after them.", "values": {"formation_energy_with_its_atom_put_in_its_element_eV": 1.92, "element_as": "Fe's fitted energy", "change_of_net_moment_muB": -2.0}, "structure": {"cell": {"a": 7.48}, "sites": [["Ca", "2a", 0, 0, 0], ["Fe", "6b", 0, 0.5, 0.5], ["Ti", "8c", 0.25, 0.25, 0.25], ["O", "24g", 0, 0.1882, 0.2986]], "relaxed_in": "r²SCAN+U (U = 2.5 eV on Fe and 1.4 eV on Ti)", "starting_structure": "a measured one from the Crystallography Open Database"}, "ground_state": {"method": "r²SCAN+U", "program": "dft", "energy_above_hull_meV_per_atom": 29, "magnetic_order": "ferromagnetic", "kind_of_order_is_decided_in_this_method": false}, "notes_on_the_results": {"notes": ["Those differ slightly, which adds to the error of any difference between the runs, and can by itself fail a check.", "Relaxing moves the nearest atoms: 4 O by 0.11 Å outwards on average. The distances that shorten by 0.4 Å or more, to under 3.6 Å, are 4 Fe–O from 2.78 to 2.16 Å, 2 Fe–Fe from 3.74 to 3.22 Å and 1 Fe–O from 3.23 to 2.80 Å.", "The crystal's gap in r²SCAN+U is 1.55 eV, and the vacancy leaves no level deep in it, and no free electrons or holes. Its empty levels lie down to about 0.3 eV under the conduction band.", "If Fe's charge in the crystal is +2, as was assumed, its vacancy leaves two holes. A U can hold them on single atoms, so relaxations were started with them on chosen atoms, and with none chosen. In the lowest, they go mainly to 1 Fe at 3.7 Å and 1 Fe at 5.3 Å from the empty site. The moment within those atoms' spheres is 4.0 μB, against 3.4 in the crystal. Of the four starts, one ended in that state. The start on 2 Fe at 3.7 Å ended with them on no single atom with a U, 3.08 eV higher, and with a net moment of 44.0 μB in the cell against the lowest's 46.0. The start on 2 Fe at 5.3 Å ended with them on no single atom with a U, 3.08 eV higher, and with a net moment of 44.0 μB in the cell against the lowest's 46.0. The start with none chosen ended with them on no single atom with a U, 3.08 eV higher, and with a net moment of 44.0 μB in the cell against the lowest's 46.0. No start put a lone hole on a single anion. Other placements may be lower.", "The vacancy is set against the supercell relaxed without it, which lies 0.04 eV under the undistorted crystal. A learned potential (PET-OMat) gave DFT its first guess. It finds the crystal itself ready to distort, as DFT does, so it didn't look for other minima, and one may be lower. Three further starting structures for DFT had a new bond between two of the vacancy's anions, or one anion moved into the empty site. One of the first kind gave the lowest form, though those anions moved apart again. Its lead over the other forms may include the crystal's own gain. Also relaxed: the same site from its first guess, 0.05 eV higher (its largest move is Fe's 0.58 Å and its shortest new contact is Fe–O at 2.13 Å); the same site from a starting structure with an anion in the empty site, 0.07 eV higher (its largest move is Fe's 0.53 Å and its shortest new contact is Fe–O at 2.10 Å); the same site from a starting structure with bonded anions, 3.68 eV higher, or less, since a start of its electrons didn't finish (its largest move is O's 0.77 Å and its shortest new contact is O–O at 1.49 Å).", "The remaining notes are on the crystal's structure and ground state.", "The magnetic order is undecided, since the lowest states are too close to rank with confidence.", "The gap depends on the order: in r²SCAN+U and on the same k-points, another state, with opposed spins and no net moment, has a gap that is 0.12 eV wider."]}, "run_times": {"this_property": ["The learned potential PET-OMat, relaxations of a supercell with a vacancy (79 atoms, 1 defect position): 47 s on 16 vCPUs (AMD EPYC).", "r²SCAN+U relaxation in a fixed cell, 10 runs (2×2×2 k-mesh, spin-polarised): from 77 s (79 atoms, 9 steps) to 17 min (79 atoms, 14 steps) on 16 vCPUs, summing to 60 min.", "r²SCAN+U relaxation in a fixed cell, 3 runs (79 atoms, 2×2×2 k-mesh, spin-polarised): from 2.7 min (8 steps) to 7.7 min (9 steps) on 4 vCPUs (Intel Xeon), summing to 17 min.", "r²SCAN+U single point, 2 runs (20 atoms, spin-polarised): 6 s (32 k-points) and 23 s (108 k-points) on 4 vCPUs (Intel Xeon).", "r²SCAN+U single point, 4 runs (3×3×3 k-mesh, spin-polarised): from 98 s to 5.6 min (both of those: 79 atoms) on 16 vCPUs, summing to 13 min.", "r²SCAN+U relaxation in a fixed cell (79 atoms, 2×2×2 k-mesh, spin-polarised, 11 steps): 71 s on one H100 GPU.", "r²SCAN+U relaxation in a fixed cell, with its SCF unconverged (79 atoms, 2×2×2 k-mesh, spin-polarised): 5.4 min on 16 vCPUs (AMD EPYC).", "Together these used 22 vCPU-hours and 71 s of an H100.", "Its runs, timed or not, include those on the perfect crystal, but not any shared ones behind its element's energy."]}}